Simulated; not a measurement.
{"formula": "Ag2MgInTe4", "space_group": "I-4", "property": "optical response and colour of a metal", "method": {"name": "r²SCAN+rVV10", "program": "dft", "known_error": "In our tests on 21 metals, its reflectance near 633 nm missed the measured one by 4 percentage points in the median, but by 19 to 28 in copper, TiN and AuAl₂, and in an earlier test by 38 in VN."}, "notes": ["The spectrum is that of independent particles, without local fields or spin–orbit coupling. The free electrons' damping isn't calculated, but taken as 0.1 eV. The transitions between bands are smeared by 0.1 eV, and their lifetimes, which would smooth peaks and dips, are left out.", "A reflectance is a flat surface's at normal incidence, and the colour is that of its mirror reflection in daylight. They and ε are means over polarisations. The film is free-standing and has that mean ε, and the sunlight is AM1.5G. The sphere is far smaller than the wavelength, and a value for a range is a mean over photon energy. The dip is the lowest clear local minimum from 390 to 750 nm, and its place is only rough.", "r²SCAN+rVV10 puts the filled d bands of Ag too high, so any transitions from them begin too low, in a true metal by some tenths of an eV.", "The lowest plasmon is taken as the first energy at which ε₁ rises through zero with an ε₂ under 2, or under 5 if that zero is sharp. The strongest peak of energy loss can lie far higher. Over 8 eV ε₁ often grazes zero, so the plasmon can be many eV wide, and another zero could have counted. Its energy hasn't been tested against measurement."], "structure": {"cell": {"a": 6.368, "c": 12.895}, "sites": [["Ag", "2a", 0, 0, 0], ["Ag", "2c", 0, 0.5, 0.25], ["Mg", "2b", 0, 0, 0.5], ["In", "2d", 0, 0.5, 0.75], ["Te", "8g", 0.2442, 0.251, 0.1242]], "relaxed_in": "r²SCAN+rVV10", "starting_structure": "a calculated one from the Alexandria database"}, "values": {"unscreened_plasma_energy_of_free_electrons_eV": 2.48, "polarisation_of_plasmon_and_onset": "none, as they are those of the mean ε", "lowest_plasmon_eV": 12.72, "interband_onset_eV": null, "reflectance_percent": {"450 nm": 22, "550 nm": 25, "633 nm": 19, "650 nm": 17}, "permittivity_at_633_nm": {"ε1": 6.2, "ε2": 0.77}, "dip_in_reflectance": {"wavelength_nm": 420, "reflectance_percent": 21}, "interband_ε2": {"0.5 eV": 12, "0.75 eV": 7.5, "1 eV": 3.4, "1.25 eV": 1.9, "1.5 eV": 0.96, "2 eV": 0.83, "3 eV": 2.9, "5 eV": 8.7}, "colour_CIELAB": {"L*": 56, "a*": -9, "b*": 2, "C*": 10}, "sunlight_absorbed_by_an_opaque_piece_percent": 74, "daylight_through_a_10_nm_film_percent": 70, "width_of_hyperbolic_range_eV": 0.0, "absorption_of_a_small_sphere_in_water_um2_per_um3": {"400 to 700 nm": 6.7, "700 to 1350 nm": 12}, "mean_interband_ε2_from_800_to_2500_nm": 4.8}, "ground_state": {"method": "r²SCAN+rVV10", "program": "dft", "energy_above_hull_meV_per_atom": 77, "magnetic_order": "none"}, "notes_on_the_results": {"notes": ["The mean ε₁ first rises through zero at 1.20 eV, but with an ε₂ of 2.3 that is too damped to count as a plasmon. With such a loss a zero counts only if its width is under a fifth of its energy, and this one's width is 0.34 eV. The lowest zero that is sharp, or has little loss, is the plasmon at 12.72 eV. By axis, the lowest plasmons are: none under 8 eV (a zero at 1.19 eV is too damped) across c and 1.21 eV along c.", "Up to 8 eV, the mean ε₂ of the transitions between bands has local peaks of 4.5 at 2.5 eV and 11 at 4.6 eV. It is already over 1 at 0.3 eV, the lowest energy that is looked at, so no onset is given. But it falls under 1 higher up. Counting only energies below 5 eV, it stays there longest from 1.50 eV, and that stretch ends at 2.05 eV. A clear window, in which it stays under 1 just above the plasmon, is looked for only where the plasmon lies under 5 eV.", "Between 0.5 and 5 eV, a small sphere of it in water absorbs with its most prominent peak at 1.07 eV, where its cross-section for each volume is 29 μm² per μm³ and ε is −2.6 + 2.9i for the polarisation that absorbs most. By 5 eV that cross-section has risen further, to 43. The sphere's plasmon needs ε₁ near −3.5 and a small ε₂.", "From 5.88 eV to 5.98 eV, ε₁ is negative for one polarisation and positive for another. But to count as hyperbolic it has to be larger in size than ε₂ in both, and no such range is 0.05 eV wide. Within that stretch it comes nearest at 5.91 eV, where ε is 0.18 + 8.2i across c and −0.22 + 9.3i along c."]}, "run_times": {"this_property": ["r²SCAN+rVV10 single point with independent-particle optics (8 atoms, 245 k-points, 133 bands, k·p interpolation between the k-points): 99 s on 4 vCPUs (AMD EPYC)."]}}